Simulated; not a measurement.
{"formula": "Ho2Si4CN6", "space_group": "P2_1/c", "property": "point defect", "of": {"defect": "Mg on Ho's site", "site": ["Ho", "4e", 0.1707, 0.0669, 0.9057]}, "method": {"name": "HSE06 supercell at one k-point, with the atoms held where r²SCAN left them after a search in PBEsol, and corrected for its size", "program": "VASP 6.6.1, with our DFT code for the band gap and the permittivities, and pydefect 0.10.1 for the correction", "known_error": "Only two deep acceptors' levels were checked, which were 0.06 and 0.13 eV deeper than measured; it binds localised holes less deeply than our study in r²SCAN, by up to 2 eV in the widest gaps."}, "notes": ["Charges from +1 to −1 were calculated, in a supercell of 104 atoms whose images lie 11.5 Å apart. There, at one mean-value k-point, away from Γ, VASP relaxed nine defect structures with PBEsol, and then, with r²SCAN, the best at each charge that the defect held. A relaxation stops, often at its first step in the second functional, once it is predicted to gain under 4 meV more in the first or 8 meV in the second, and that gain is counted. One that runs out of steps may have up to 50 meV left. The size correction (after Kumagai and Oba) uses a static permittivity of 14.0 to 18.9 by axis. Of two sites it is on the one that is lowest at a charge of −1, by 0.16 eV in PBEsol. Its other charges were started only there, and on another site its levels may differ.", "Only the nearest neighbours are listed, so longer bonds may be left out.", "The remaining notes are on the crystal's structure and ground state.", "Ho is calculated as trivalent, with its 4f electrons held in the core, so their moment and levels are left out. Its PAW file is pslibrary's, regenerated with an added f projector that was set by agreement with VASP.", "The gap in r²SCAN is usually too narrow, but the 4f levels that are left out, above all Pr's and Tb's, can really lie inside a wide gap, and make the real one narrower still."], "caution": "Some of these results are doubtful; see the notes after them.", "values": {"host_band_gap_eV": 4.42, "stable_charges": [0, -1], "further_charges_may_be_stable": true, "transition_levels": [{"charges": "0/-1", "above_valence_band_eV": 0.65, "below_conduction_band_eV": 3.78}]}, "structure": {"cell": {"a": 5.901, "b": 9.9, "c": 11.839, "beta": 119.6}, "sites": [["Ho", "4e", 0.1552, 0.0877, 0.4175], ["Ho", "4e", 0.1707, 0.0669, 0.9057], ["Si", "4e", 0.1786, 0.2269, 0.6589], ["Si", "4e", 0.2974, 0.7046, 0.8234], ["Si", "4e", 0.3354, 0.7124, 0.5792], ["Si", "4e", 0.4957, 0.521, 0.2502], ["C", "4e", 0.475, 0.7089, 0.247], ["N", "4e", 0.0056, 0.2099, 0.0014], ["N", "4e", 0.021, 0.2388, 0.2466], ["N", "4e", 0.2023, 0.0532, 0.6362], ["N", "4e", 0.2561, 0.5348, 0.7769], ["N", "4e", 0.4409, 0.5445, 0.6009], ["N", "4e", 0.4598, 0.7126, 0.9902]], "relaxed_in": "r²SCAN", "starting_structure": "a calculated one from the Materials Project"}, "ground_state": {"method": "r²SCAN", "program": "our DFT code", "energy_above_hull_meV_per_atom": 0, "magnetic_order_without_4f_moments": "none"}, "notes_on_the_results": {"notes": ["VASP then ran HSE06 on two of the defect's structures and on the perfect cell, with the atoms held. Those are the states that were stable in r²SCAN or might become so, and the hybrid hasn't tested any other charge. The valence-band top is the perfect cell's highest level, moved by r²SCAN's step from its k-point to the true top, and the gap of 4.4 eV is HSE06's by our DFT code. The 4f electrons of Ho are held in the core, so any band edge, level or trapping that they would bring is left out.", "As the Fermi level rises through the gap, the defect's charge goes from 0 to −1. (0/−1) lies 0.65 eV above the valence-band top and 3.78 eV below the conduction-band bottom. No positive state was found to be stable in the gap (but no starting structure put a second hole into the first one's distortion).", "Counting from the valence-band top, the study from r²SCAN's energies, in the same gap, has (0/−1) at 0.81 eV. That study's energy at a charge of 0 isn't plain r²SCAN's, whose self-interaction tends to spread a carrier. The trapped hole's energy is taken from its orbital, as calculated in the same structure without that carrier.", "At a charge of −1, it has 5 N at 2.17 to 2.64 Å, where Ho had 5 N at 2.31 to 2.53 Å. At a charge of 0, with one unpaired electron and 55% of the atoms' spin on one N, it has 5 N at 2.12 to 2.51 Å, where Ho had 5 N at 2.31 to 2.53 Å (of which 1 N is now 3.27 Å away), and lies 0.7 Å off the site.", "With self-interaction taken out, the study in r²SCAN traps a hole 0.81 eV from the valence-band top, at a charge of 0. Methods can differ by half an eV or more on such a carrier, even on one structure.", "HSE06 often makes so wide a gap too narrow, by a few tenths of an eV or, in the widest, by over 2 eV, so levels may lie further from one edge or both than is given, and one just inside the true gap may be missed."]}, "run_times": {"this_property": ["Our DFT code, r²SCAN single point (52 atoms, 16 k-points): 12 s on 16 vCPUs (Intel Xeon).", "Our DFT code, HSE06 single point with band energies (52 atoms, 8 k-points, bands at 2 k-points): 5.1 min on 16 vCPUs (Intel Xeon).", "Our DFT code, r²SCAN single point with band energies (52 atoms, 45 k-points, bands at 4 k-points): 22 s on 16 vCPUs (Intel Xeon).", "Our DFT code, r²SCAN DFPT Γ-point phonons, permittivity and Born charges with their ground state (52 atoms, 16 k-points, 72-point k-mesh for the field's response in a reduced basis): 91 min on 16 vCPUs (Intel Xeon).", "pydefect, finite-size charge corrections, 18 runs: 2 to 4 s each on 4 vCPUs (AMD EPYC), summing to 49 s.", "Its runs, timed or not, include those on the perfect crystal, and the semilocal search for the defect's structures."]}}